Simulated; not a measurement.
{"formula": "Pb2InGeS5", "space_group": "Cmc2_1", "property": "Bader charges", "method": {"name": "r²SCAN, with Bader's analysis of the density", "program": "our DFT code", "known_error": "In our tests on over 100 crystals, our DFT code's and VASP's mean charges of an element differed by 0.01 e in the median, and by about 0.3 e at most, in perchlorates, where our DFT code's match a calculation with all the electrons."}, "notes": ["Sites are numbered by element in the order of the structure's list, and are given only where an element's atoms differ by 0.05 e or more.", "A Bader charge is not an oxidation state: in a salt it's usually smaller, and in an alloy it also counts how the atoms share the space.", "Our own script averages the atoms' charges, and gives any maximum of the density on a bond between two like atoms of a non-metal or metalloid to those atoms.", "Electrons between the atoms, as in an electride, count as an atom's unless the density has a maximum there.", "The values leave out spin–orbit coupling."], "values": {"mean_charges_e": {"Pb": 1.11, "In": 1.36, "Ge": 1.14, "S": -0.95}, "charges_of_unlike_sites_e": {"S1": -0.84, "S2": -1.01, "S3": -0.98, "S4": -1.0, "S5": -0.91}, "mean_basin_volumes_Å3": {"Pb": 24.5, "In": 16.1, "Ge": 14.3, "S": 26.9}}, "structure": {"cell": {"a": 4.125, "b": 17.227, "c": 12.044}, "sites": [["Pb", "4a", 0, 0.1197, 0], ["Pb", "4a", 0, 0.1331, 0.3517], ["In", "4a", 0, 0.2037, 0.6993], ["Ge", "4a", 0, 0.4414, 0.1076], ["S", "4a", 0, 0.0444, 0.6936], ["S", "4a", 0, 0.2969, 0.341], ["S", "4a", 0, 0.3144, 0.0478], ["S", "4a", 0, 0.3512, 0.6869], ["S", "4a", 0, 0.4932, 0.4483]], "relaxed_in": "r²SCAN", "starting_structure": "a calculated one from the Alexandria database"}, "ground_state": {"method": "r²SCAN", "program": "our DFT code", "energy_above_hull_meV_per_atom": 60, "magnetic_order": "none"}, "notes_on_the_results": {"notes": ["The remaining notes are on the crystal's structure and ground state.", "Spin–orbit coupling takes the ground state's density of states at the Fermi level from 0.12 to 0.19 per eV per atom."]}, "run_times": {"this_property": ["Our DFT code, r²SCAN single point with Bader charges (18 atoms, 192 k-points): 44 s on 16 vCPUs (Intel Xeon)."]}}